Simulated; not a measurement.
{"formula": "InRhBr6", "space_group": "C2", "property": "spin–orbit splittings at the band edges", "method": {"name": "r²SCAN with spin–orbit coupling", "program": "dft", "known_error": "In our tests on 11 semiconductors with no atom heavier than tellurium, r²SCAN's split-off energies were typically 5% under the measured ones (in Carrier and Wei, arXiv:cond-mat/0403409), while its gaps are usually too narrow, and its spin splittings have had only one test against measurement (Sakano et al., arXiv:1205.3005)."}, "notes": ["The bands, and so the gap, were made self-consistent with spin–orbit coupling, with no atom moved.", "Coordinates of k are in the reciprocal axes of the conventional cell.", "The remaining notes are on the crystal's structure and ground state.", "In our tests on compounds of Rh, Ir, Pd, Pt or Au with oxygen or a halogen, the gap in r²SCAN+rVV10 was typically 30 to 50% narrower than HSE06's, which may itself be too wide."], "structure": {"cell": {"a": 6.558, "b": 11.318, "c": 6.486, "beta": 108.98}, "sites": [["In", "2a", 0, 0, 0], ["Rh", "2a", 0, 0.6665, 0], ["Br", "4c", 0.2261, 0.8217, 0.241], ["Br", "4c", 0.2328, 0.665, 0.7642], ["Br", "4c", 0.2329, 0.513, 0.2388]], "relaxed_in": "r²SCAN+rVV10", "starting_structure": "a calculated one from the Open Quantum Materials Database"}, "values": {"r²SCAN_gap_without_the_coupling_eV": 1.79, "r²SCAN_gap_with_the_coupling_eV": 1.76, "valence_top_at": "near k = (0.51, 0.26, −0.54)", "conduction_bottom_at": "near k = (0.01, 0.94, −0.5)", "valence_spin_splitting_meV": 7, "conduction_spin_splitting_meV": 4, "conduction_spin_splitting_coefficient_α_eV_Å": 0.05}, "ground_state": {"method": "r²SCAN+rVV10", "program": "dft", "energy_above_hull_meV_per_atom": 0, "magnetic_order": "none"}, "notes_on_the_results": {"notes": ["Without the coupling, neither edge is a threefold level that lies clear of the other bands, so no split-off energy is given.", "Spins at the valence edge: the band's two branches lie 7.5 meV apart. The edge lies 0.139 Å⁻¹ from the zone-boundary point k = (0.5, 0.5, −0.5), where time reversal makes them meet, and 4.1 meV higher than the band there. Near that point they part by 2αk, with α of 0.08 eV Å roughly along [1 0 0], 0.06 roughly along [0 0 1], and next to nothing at right angles to both. But the edge lies in a direction in which they part far less, so it has been moved by something else, and no linear coefficient describes it.", "Spins at the conduction edge: the band's two branches lie 3.7 meV apart. The edge lies 0.035 Å⁻¹ from the zone-boundary point k = (0, 1, 0.5), where time reversal makes them meet, and 1.0 meV lower than the band there. Near that point they part by 2αk, with a linear coefficient α of 0.05 eV Å along [0 1 0], under 0.05 roughly along [1 0 −3], and next to nothing at right angles to both. The spins turn the opposite way to k as k goes round the point, in Dresselhaus's pattern. Their component along any one axis makes up at most 80% of their squared length, with each direction of k weighted by its splitting squared. Rashba's pattern makes up 0% of the spins' squared length, with the same weights."]}, "run_times": {"this_property": ["r²SCAN single point, 2 runs (8 atoms): 11 s (36 k-points) and 32 s (192 k-points) on 4 vCPUs (Intel Xeon).", "r²SCAN single point with band energies, 2 runs (8 atoms, 36 k-points): 27 s (bands at 60 k-points) and 35 s (bands at 120 k-points) on 4 vCPUs (Intel Xeon).", "r²SCAN+SOC single point with band energies (8 atoms, 36 k-points, with a search for the band edges over many further k-points): 15 s on 16 vCPUs (AMD EPYC).", "Together these used 11 vCPU-minutes."]}}